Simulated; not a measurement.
{"formula": "HgIBr", "space_group": "Cmc2_1", "property": "band gap", "method": {"name": "HSE06, without phonons or spin–orbit coupling, but for the values that name the coupling", "program": "dft", "known_error": ""}, "notes": ["HSE06's band edges were sought on its k-mesh, at points where the ground state's bands lie at or near their edges, and where its own levels pointed to a narrower gap. So a place that symmetry doesn't fix is usually taken from those bands, and is only rough.", "The change that spin–orbit coupling makes to the gap is from HSE06 made self-consistent with it.", "Coordinates of k are in the reciprocal axes of the conventional cell."], "values": {"band_gap_eV": 2.96, "gap_type": "indirect, but nearly direct", "valence_top_at": "near k = (0, 0, 0.33)", "conduction_bottom_at": "Γ", "least_direct_gap_eV": 2.98, "least_direct_gap_at": "Γ", "band_gap_with_spin_orbit_eV": 2.7, "least_direct_gap_with_spin_orbit_eV": 2.72}, "measured": ["Measured on HgIBr (alloy, Cmc21): band gap 2.7 eV (approximate absorption edge from UV-vis diffuse reflectance)."], "structure": {"cell": {"a": 4.548, "b": 7.199, "c": 13.067}, "sites": [["Hg", "4a", 0, 0.1577, 0], ["I", "4a", 0, 0.111, 0.3618], ["Br", "4a", 0, 0.4158, 0.128]], "relaxed_in": "r²SCAN+rVV10", "starting_structure": "a calculated one from the Materials Project"}, "ground_state": {"method": "r²SCAN+rVV10", "program": "dft", "energy_above_hull_meV_per_atom": 6, "band_gap_eV": 2.34, "band_gap_with_spin_orbit_eV": 2.1, "magnetic_order": "none"}, "notes_on_the_results": {"notes": ["At their nearest, the two edges' k-points lie 0.16 Å⁻¹ apart."]}, "run_times": {"this_property": ["HSE06 single point with band energies, 2 runs (6 atoms): 31 s (32 k-points, bands at 3 k-points) and 36 s (50 k-points, bands at 6 k-points) on 16 vCPUs.", "HSE06+SOC single point with band energies (6 atoms, 32 k-points, bands at 3 k-points): 1.7 min on 16 vCPUs (AMD EPYC).", "Together these used 45 vCPU-minutes."]}}